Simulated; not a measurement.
{"property": "migration barrier of a dopant or an impurity", "host": "YOF", "host_structure": "rhombohedral", "guest": "Mo", "defect": "interstitial Mo", "charge": 2, "unpaired_electrons": 0, "choice_of_charge": "A rough first look in r²SCAN tried the charges +6, +5, +4, +3 and +2. This one was taken as the lowest of those over part of the gap. It needn't be the stable one at a given Fermi level.", "definition": "The highest point of the lowest path that was found on which the guest can travel without end in at least one direction, counted from the defect's lowest form (a form is a relaxed local minimum), at a fixed charge and spin. As for diffusion in equilibrium, the path needn't pass through that form, though a guest that starts there has to get out of it first. The guest may take a host atom's site while that atom stays beside it (within 3.3 Å for the lowest form, unless the path has a lower one, and about 4.7 Å on the way, or 0.3 Å more in the larger cell). It leaves out the energy to form the defect, and any trapping at others.", "method": "Plane-wave PAW DFT in our DFT code, on the host's r²SCAN lattice, with the supercell fixed and all atoms free. Forms were relaxed from many starts and joined by climbing-image elastic bands, in r²SCAN at 420 eV, in 96 sites with one mean-value k-point. The search then went on from its low forms and hops in 288 sites with the Γ point. In all it took 153 relaxations and 97 bands in r²SCAN. r²SCAN's barrier is from single points on the deciding structures, at 520 eV with one mean-value k-point. HSE06's adds to each of those the change from r²SCAN to HSE06 in the 96-site cell, where both relaxed the forms and the bands. HSE06 had no search of its own. The barrier has no spin polarisation. Single points at 420 eV, with the searches' k-points, then tested the lowest form and the highest saddle against r²SCAN's triplet and, if that lay under 2.5 eV above, against a start with opposite spins. Warnings about magnetism can come from those. A charged cell has a uniform background, and no correction, which would nearly cancel in a barrier. There is no zero-point, thermal, spin–orbit or added dispersion term.", "known_errors": "Against measured barriers of interstitials, r²SCAN missed 13 in covalent semiconductors, mostly silicon, by 0.11 eV on average (at worst 0.75 too low); 5 of H, Li and He in TiO₂, SnO₂ and In₂O₃ by 0.42 eV on average (at worst 1.15 too low); and 10 loosely measured ones, most in nitrides, by 0.43 eV on average (at worst 1.15 too low). HSE06 did about as well. None was of a halogen or in HfO₂, ZrO₂ or Al₂O₃, and a measured barrier can include trapping or be along a harder direction. The search can miss a lower form or path. A second one, with other random starts and twice the effort, moved 3 of 97 barriers by over 0.1 eV. VASP, on the same structures, came within 0.02 eV of 18 r²SCAN barriers of closed-shell defects in hosts with a gap, on average, and 0.11 at worst.", "doubts": ["Some of these results are doubtful; see the notes after them."], "migration_barrier_eV": {"r2SCAN": 4.95, "HSE06": 4.9}, "r2SCAN_barrier_is_for_travel": "within the (0 0 1) plane", "directions": {"about": "These are r²SCAN's as relaxed, and those by extent count from form A. Directions and planes are in the conventional cell, and stand for their equivalents, which together may span more dimensions than one path does. All but the lowest had a lighter search, and so are upper bounds.", "r2SCAN_barriers_by_extent_of_travel_eV": {"within the (0 0 1) plane": 4.95, "in all three dimensions": 6.09}}, "path": {"about": "Structures and energies here are r²SCAN's as relaxed, before the final single points, and energies count from form A. A letter stands for all of a form's copies by symmetry, and a hop may be taken either way. Up to five of the lowest forms are listed, with those on the path. Other atoms than those named may lie well off their sites.", "forms": {"A": {"r2SCAN_energy_eV": 0.0, "is": "Mo between the sites. Nearest to the guest are 6 O at 2.24 Å and 2 F at 2.29 Å."}, "B": {"r2SCAN_energy_eV": 0.82, "is": "Mo between the sites. Nearest to the guest are 2 O at 2.18 Å and 6 F at 2.19 Å."}, "C": {"r2SCAN_energy_eV": 3.4, "is": "Mo 1.0 Å from a site of Y, with a displaced Y atom 2.9 Å from it. Nearest to the guest are 3 O at 1.87 to 2.01 Å and 1 F at 2.21 Å."}, "D": {"r2SCAN_energy_eV": 3.41, "is": "Mo between the sites. Nearest to the guest are 3 O at 1.85 to 2.00 Å and 1 F at 2.21 Å."}, "E": {"r2SCAN_energy_eV": 4.78, "is": "Mo on a site of Y, with a displaced Y atom 2.6 Å from it. Nearest to the guest are 4 O at 2.13 to 2.32 Å, 4 F at 2.27 to 2.45 Å and 1 Y at 2.64 Å."}}, "hops": [{"hop": 1, "between": ["A", "A"], "largest_moves": "Mo by 3.8 Å", "r2SCAN_energies_along_it_eV": [0.0, 3.7, 3.7, 3.51, 3.61, 4.95, 4.12, 3.56, 3.22, 3.58, 0.0], "is_the_highest": true, "its_moments_or_occupations_change_on_the_way": true}], "a_sequence_of_hops_that_repeats": [1], "at_the_highest_saddle": "Nearest to the guest are 3 O at 1.84 to 2.06 Å."}, "r2SCAN_as_relaxed_by_sites_in_the_supercell_eV": {"96": 4.67, "288": 4.95, "96, for the larger cell's form and saddle": 4.67}, "structures": {"about": "The cells are the host's r²SCAN ones. The atoms are those within 4.5 Å of the guest, in Å from it, as r²SCAN relaxed them. The saddle needn't lie beside the lowest form.", "space_group": "R-3m (166)", "conventional_cell_ang": [[3.796, 0.0, 0.0], [-1.898, 3.288, 0.0], [0.0, 0.0, 18.905]], "supercell_ang": [[15.185, 0.0, 0.0], [7.593, 13.151, 0.0], [0.0, 0.0, 18.905]], "lowest_form": ["Mo 0.00 0.00 0.00", "O 0.00 -2.08 -0.81", "O -1.80 1.04 -0.81", "O -1.81 -1.04 0.81", "O 1.81 1.04 -0.81", "O 1.81 -1.04 0.81", "O 0.00 2.08 0.81", "F 0.00 0.00 2.29", "F 0.00 0.00 -2.29", "Y -2.03 -1.17 -1.53", "Y 0.00 2.35 -1.53", "Y 2.03 -1.17 -1.53", "Y -2.03 1.17 1.53", "Y 0.00 -2.35 1.53", "Y 2.03 1.17 1.53", "F -1.87 -1.08 -3.84", "F 0.00 2.16 -3.84", "F 1.87 -1.08 -3.84", "F 1.87 1.08 3.84", "F -1.87 1.08 3.84", "F 0.00 -2.16 3.84"], "highest_saddle": ["Mo 0.00 0.00 0.00", "O -1.03 0.46 1.45", "O 0.56 -0.76 -1.63", "O 2.00 0.15 0.47", "Y 0.92 -1.16 2.03", "O -2.36 -0.56 -0.69", "Y -1.33 0.63 -2.17", "O -1.30 2.58 -1.03", "F 1.13 1.26 2.61", "Y 2.66 0.39 -1.69", "O 0.86 -3.00 0.84", "F 0.69 1.61 -2.76", "Y -1.28 2.72 1.33", "F -1.13 -1.96 2.53", "Y -3.03 -0.73 1.41", "Y 0.80 -3.01 -1.54", "F -1.46 -1.73 -2.83", "O 2.62 2.52 -0.96", "O 0.66 3.64 0.75", "Y 2.54 2.55 1.30", "Y 0.70 3.66 -1.54", "F 2.71 -1.84 -2.56", "F -3.16 1.53 2.35", "O -1.09 -3.98 -0.95", "O -3.03 -2.89 0.76", "F 2.91 -1.87 2.50", "F 0.74 -0.79 4.14", "Y -2.96 -2.88 -1.50", "Y -1.15 -4.05 1.33", "F -1.18 0.43 -4.31"]}, "notes_on_the_results": {"doubts": ["In r²SCAN the search met a form with two or more host atoms on other elements' sites, 3.9 eV under the path's top. It doesn't follow such forms, and a path through them could be lower.", "The program warned of excitonic_instability at the lowest form or on the highest hop, so an electronic state may not be the lowest."]}, "warnings_in_any_run_including_those_set_aside": {"cutoff_below_recommended": "The cutoff of 420 eV is below the recommended 500 eV.", "changed_orbitals": "An atom's p, d or f electrons moved to other orbitals or atoms between two SCF runs.", "neb_electronic_states": "The barrier may be based on energies from two different electronic states.", "neb_end_point": "The last end point is at least 1.487 eV higher than another geometry on the same side of the energy maximum, so the barrier from this end point is underestimated.", "excitonic_instability": "At image 1: This calculation may have missed a lower-energy state that has a band gap or unpaired electrons.", "lost_moment": "An atom or the cell lost its initial magnetic moment."}, "run_times": ["a first look at one charge, with several r²SCAN relaxations side by side, in our DFT code (97 atoms): 813 s on 16 vCPUs (AMD EPYC).", "a stretch of the search, which is many r²SCAN relaxations and elastic bands, in our DFT code, 6 runs (97 to 289 atoms): 5,052 to 7,511 s each on 16 vCPUs (AMD EPYC).", "r²SCAN single point, in our DFT code, 3 runs (97 atoms): 23 to 35 s each on 16 vCPUs (AMD EPYC).", "r²SCAN single point, at the higher cutoff and on the finer mesh, in our DFT code, 2 runs (289 atoms): 89 to 126 s each on 16 vCPUs (AMD EPYC).", "relaxations in r²SCAN and then in HSE06, in our DFT code (97 atoms): 105 s on 16 vCPUs (AMD EPYC).", "elastic bands in r²SCAN and then in HSE06, with their ends' relaxations, in our DFT code (97 atoms): 2,628 s on 16 vCPUs (AMD EPYC).", "HSE06 single point, in our DFT code (97 atoms): 111 s on 16 vCPUs (AMD EPYC).", "r²SCAN single points that test a closed shell against spin-polarised states, in our DFT code (289 atoms): 654 s on 16 vCPUs (AMD EPYC).", "r²SCAN and HSE06 single points that test a closed shell against spin-polarised states, in our DFT code, 2 runs (97 atoms): 741 to 775 s each on 16 vCPUs (AMD EPYC)."]}